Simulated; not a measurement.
{"formula": "CdC4N2H4Cl2", "space_group": "C2/m", "property": "large polarons", "method": {"name": "r²SCAN+rVV10, by Fröhlich's model and Feynman's solution of it, from the band masses, the Born charges and the vibrations at Γ, with the response to a field in r²SCAN", "program": "dft", "known_error": "In our tests on six simple semiconductors and halides, the electrons' coupling lay within 20% of the value that follows from measurements in five (listed by Devreese, arXiv:cond-mat/0004497) and was half of it in CuCl (whose measured phonon we took from memory), and holes, edges of d or f bands and compounds of Pb, Bi or Po weren't tested."}, "notes": ["Masses are in electron masses, at the polar phonons' energy from each band edge, and α is the Fröhlich coupling. The model leaves out short-range forces, which can trap a carrier whatever its α.", "Here k is in the reciprocal vectors of the cell that is given.", "The remaining notes are on the crystal's structure and ground state.", "The gap in r²SCAN+rVV10 is typically 20 to 30% too narrow, by our tests."], "structure": {"cell": {"a": 11.722, "b": 7.524, "c": 3.725, "beta": 94.37}, "sites": [["Cd", "2a", 0, 0, 0], ["C", "8j", 0.0912, 0.4078, 0.9104], ["N", "4g", 0, 0.3164, 0], ["H", "8j", 0.1647, 0.3332, 0.8348], ["Cl", "4i", 0.1578, 0, 0.537]], "relaxed_in": "r²SCAN+rVV10", "starting_structure": "a measured one from the Crystallography Open Database"}, "values": {"electron_frohlich_coupling": 3.67, "electron_polaron_binding_meV": 101, "electron_polaron_mass_m_e": 4.0, "hole_frohlich_coupling": null, "hole_polaron_binding_meV": null, "hole_polaron_mass_m_e": null, "mean_longitudinal_polar_phonon_meV": 26}, "ground_state": {"method": "r²SCAN+rVV10", "program": "dft", "energy_above_hull_meV_per_atom": 196, "magnetic_order": "none"}, "notes_on_the_results": {"notes": ["ε∞ is 3.11 and ε₀ is 4.85, and 1/ε∞ − 1/ε₀, as a mean over directions, is 0.115. The longitudinal polar modes that screen most lie between 16 and 29 meV.", "Electrons, at the zone-boundary point k = (1, 0, −0.5): the conductivity mass is 1.7, and α uses ⟨√m⟩² = 1.8. Summed over the polar modes, α is 3.67, and with a mean phonon of 26 meV the length √(ħ/2mω) is 9.1 Å. The polaron is bound by 101 meV, and its mass is 4.0.", "Holes, at Γ: the conductivity mass is 1.4, and α uses ⟨√m⟩² = 1.7. Summed over the polar modes, α is 3.36, and with a mean phonon of 27 meV the length √(ħ/2mω) is 9.1 Å. The polaron is bound by 94.2 meV, and its mass is 4.2. With the band's anisotropy, the coupling is taken to add to the polaron's mass as α = 4.44 would in a round band. By direction and band, the masses run from about 0.86 to 8.8 or more, so one mass stands for them only roughly. None of these numbers for the holes counts as a value, since in r²SCAN+rVV10 another valley at the zone-boundary point k = (1, 0, 0), or a flat stretch of the band, lies within 0.05 eV of their edge, and the model leaves that out."]}, "run_times": {"this_property": ["r²SCAN+rVV10 finite-difference Γ-point phonons with their ground state (13 atoms, 54 k-points): 37 s on 16 vCPUs (AMD EPYC).", "r²SCAN DFPT permittivity and Born charges with their ground state (13 atoms, 54 k-points, further k-points of its own for the field's response): 9 s on 16 vCPUs (AMD EPYC).", "r²SCAN+rVV10 single point with band energies, 2 runs (13 atoms, 54 k-points, bands at 105 k-points): 6 s each on 16 vCPUs (AMD EPYC).", "r²SCAN+rVV10 single point with band energies, 3 runs (13 atoms, 54 k-points): from 7 s (bands at 16 k-points) to 8 s (bands at 13 k-points) on 4 vCPUs (AMD EPYC), summing to 23 s.", "Together these used 17 vCPU-minutes."]}}